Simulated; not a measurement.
{"formula": "YV6Sn4", "space_group": "R-3m", "property": "a calculation that gave no result", "of": {"calculation": "magnetocrystalline anisotropy", "settings": {"functional": "r2SCAN", "self-consistent": false}}, "method": {"name": "magnetocrystalline anisotropy, for the crystal as relaxed in r²SCAN", "program": "dft"}, "notes": ["The remaining notes are on the crystal's structure and ground state.", "r²SCAN can give a metal moments that are too large, or that the real one lacks, and can choose the wrong order."], "caution": "The crystal's structure or ground state is in some doubt; see the notes after the results.", "structure": {"cell": {"a": 5.574, "c": 22.106}, "sites": [["Y", "3a", 0, 0, 0], ["V", "18h", 0.1514, 0.8486, 0.4393], ["Sn", "6c", 0, 0, 0.1315], ["Sn", "6c", 0, 0, 0.3292]], "relaxed_in": "r²SCAN", "starting_structure": "a calculated one from the Open Quantum Materials Database"}, "ground_state": {"method": "r²SCAN", "program": "dft", "energy_above_hull_meV_per_atom": 35, "magnetic_order": "antiferromagnetic", "kind_of_order_is_decided_in_this_method": false}, "notes_on_the_results": {"notes": ["The anisotropy is not settled, since the spins' response to spin–orbit coupling comes out unstable. An unstable response may be the method's fault, or the calculated collinear order may be no minimum.", "The remaining notes are on the crystal's structure and ground state.", "The magnetic order is undecided, since the lowest states are too close to rank with confidence.", "In its magnetic order, a distortion strains the crystal by up to 1.0% and shifts atoms by up to 0.08 Å, which is averaged out in the structure that is given."]}, "run_times": {"this_calculation": ["r²SCAN single point with force-theorem magnetic anisotropy, stopped by an error, 3 runs (11 atoms, 196 k-points, spin-polarised): 88 s to 3.5 min each on 16 vCPUs (AMD EPYC), summing to 6.8 min."]}}